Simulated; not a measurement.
{"step": "Ti(CH3)Cl3* → Ti(CH3)Cl2* + Cl*", "face": "C49-TiSi₂(021)", "about": "Part of a network of reactions for the thermal atomic layer deposition of TiSi2 on itself. The slab was cut from the crystal at rev-vdW-DF2's lattice (a = 3.537, b = 13.585, c = 3.572 Å), and is 8.6 Å thick, with its lowest 56% of atoms held and Si outermost. In rev-vdW-DF2 it had the lowest surface energy, by only 0.1%, of 34 endings of 9 low-index faces that aren't polar, each in its smallest cell, at chemical potentials midway between those of the film's equilibria with its two neighbouring solids. In rev-vdW-DF2's tests of this slab with Cl, CO and an adatom, a finer k-mesh than the energies' moved an energy of adsorption by up to 0.010 eV (0.7%), a wider cell (where the site was the same) by 0.01 eV (0.8%), and more held layers by 0.04 eV (3.3%), where the percentages are of those energies' mean size. By rev-vdW-DF2's static energies this ending would take up more Si even at the film's Si-poor limit, so a lone fragment here binds to a face that would probably be partly covered. The solid TiSi2 of a cycle's reactions is the usual form, against which this one's static energy is -0.015 eV an atom in rev-vdW-DF2. The film is taken to be this form of the crystal, though it may grow in another, or be amorphous.", "method": "Plane-wave PAW DFT in our DFT code. rev-vdW-DF2 made the structures and vibrations, from starts that learned potentials proposed, and r²SCAN+rVV10, optB88-vdW and RPBE are single points on those structures. optB88-vdW is close kin to rev-vdW-DF2, so their agreement shows little, and RPBE has no dispersion, so it binds large fragments too weakly. A star marks what is adsorbed. Each fragment is alone in its cell on a clean face, where a film that grows is crowded and rough. Energies are electronic, with no zero-point energy unless they say so. The slab is Ti30Si60, with its lowest 50 atoms held, in a cell of 1.36 nm² by 27.5 Å, with a dipole correction. Its k-mesh is 2×2 shifted for structures and 3×3 for energies, which are extrapolated from a Gaussian smearing of 0.2 eV. Each energy had a search for lower electronic states. rev-vdW-DF2's also tested for a magnet, and the other methods have spin only where it found one. Wavenumbers are with the slab held still, so by the reduced mass the stretch of a bond to one of its atoms is too low, by up to about half where that atom is much the lighter. Reactants and products are each at their lowest found, and apart, from runs that aren't among those timed here. For a metal complex that any cycle doses, a whole silane, H2, O2, O3 and N2O, that is only among the forms in which it lands from the gas. Free molecules and solids were relaxed in rev-vdW-DF2 too, in cells and meshes of their own, and each method has one cutoff for them and the slab. Atoms count as bonded within 1.22 times the sum of their covalent radii plus 0.1 Å, and hollows of different stacking aren't told apart.", "search": "The learned potential PET-MAD began 18 scans and 40 guesses with the bonds half made, and refined the lowest, which it also tried at 24 other places. Another learned potential climbed from 32 copies of the lowest tops. DFT tried 2 of the lowest paths, and a lower one may exist. Moves between sites and conformers are taken to be faster than the step. One calculator jumped between all these structures, which is the likely cause of any warning on its trajectory's energy.", "known_errors": ["Against 15 barriers of small molecules on Ru, Rh, Ir and NiAl, derived from measurements (three are those of functionals that match molecular beams, one of them RPBE), the mean absolute error was 0.41 eV (46% of the mean size) in rev-vdW-DF2, 0.50 (55%) in r²SCAN+rVV10, 0.35 (39%) in optB88-vdW and 0.16 (18%) in RPBE. On average rev-vdW-DF2 put the 7 from the gas 0.56 eV (77%) too low, the 5 splittings on the surface 0.29 eV (31%) too low and the 3 recombinations 0.28 eV (22%) too high. In rev-vdW-DF2, 29 differences between them of over 0.2 eV (0.87 on average) were 58% off, and 86% had the right sign. So rev-vdW-DF2 missed our pass mark (0.2 eV and 25%, with differences under 50% off and 85% right in sign). RPBE met it. Trends between faces are barely tested. No measured case had a halogen, a precursor or a large ligand, or was on Mo or a silicide.", "In all 26 whole reactions that were checked against tabulated enthalpies (of metal halides, carbonyls and RuO₄), all four methods put the way from the gaseous precursor to the film too far uphill, by a mean 1.6 to 1.9 eV a molecule (47% to 57% of the mean size). Their spread doesn't show this error, and how it's shared among the steps is unknown.", "A random 162 steps were searched again on PET-MAD alone, about three times as hard and from another seed. In rev-vdW-DF2 its top was over 0.1 eV lower (about 14% of a typical barrier) in 24, and that much higher in 11. Only 10 of the lower ones were converged saddles that lead to the products, and those were at most 0.5 eV lower.", "As a test of the program alone, VASP made r²SCAN+rVV10 single points on the same structures for 1099 steps of smaller fragments without spin. Its barriers differed from our DFT code's by a mean 0.004 eV (0.6% of their mean size), and by at most 0.03."], "outcome": "The top is a saddle that was converged on DFT's forces, with a negative curvature along its mode. DFT relaxations from its two sides gave the structures before and after it. Those could stop at 0.05 eV/Å, so either may be a shelf and no true minimum. It's the highest point of a path of several stages, not all of which DFT followed. The reactants are still whole on both sides of this saddle, so it only changes how they're bound. A further search went on from there towards the products, and its top lies 0.45 eV lower in rev-vdW-DF2.", "top_above_the_reactants_eV": {"rev-vdW-DF2": 0.13, "r²SCAN+rVV10": 0.14, "optB88-vdW": 0.14, "RPBE": 0.36, "range": "0.23 eV, 119% of their mean size (0.01 eV without RPBE)"}, "top_above_the_free_molecule_eV": {"rev-vdW-DF2": -0.32, "r²SCAN+rVV10": -0.34, "optB88-vdW": -0.43, "RPBE": 0.63, "range": "1.06 eV, 247% of their mean size (0.11 eV without RPBE)", "signs": "differ, but only by RPBE's"}, "reaction_energy_eV": {"rev-vdW-DF2": -1.47, "r²SCAN+rVV10": -1.61, "optB88-vdW": -1.28, "RPBE": -0.46, "range": "1.15 eV, 95% of their mean size (0.33 eV without RPBE)", "signs": "agree"}, "rates": {"about": "By transition-state theory, at kT/h over the highest in free energy of the top and the two sides, with no tunnelling, diffusion or count of equivalent paths. Where two fragments meet, a constant is per site, and is to be multiplied by both coverages. The adsorbate's atoms vibrate harmonically on a rigid slab, with imaginary modes and those under 50 cm⁻¹ raised to that, which understates the entropy of what is loosely bound.", "°C": [200, 300, 400], "forward": {"rev-vdW-DF2_zero_point_change_to_the_top_eV": -0.01, "rev-vdW-DF2_prefactor_over_the_top_at_300_°C_per_s": "1.2e+12", "log10_rate_constant_per_s": {"rev-vdW-DF2": [10.9, 11.1, 11.3], "r²SCAN+rVV10": [10.8, 11.0, 11.2], "optB88-vdW": [10.8, 11.0, 11.2], "RPBE": [8.4, 9.1, 9.5], "range": [2.5, 2.0, 1.8], "range_without_RPBE": [0.1, 0.1, 0.1]}}, "backward": {"rev-vdW-DF2_zero_point_change_to_the_top_eV": -0.07, "rev-vdW-DF2_prefactor_over_the_top_at_300_°C_per_s": "3.0e+14", "log10_rate_constant_per_s": {"rev-vdW-DF2": [-1.8, 1.1, 3.1], "r²SCAN+rVV10": [-3.4, -0.2, 2.0], "optB88-vdW": [0.1, 2.6, 4.5], "RPBE": [6.4, 7.9, 8.9], "range": [9.8, 8.1, 6.9], "range_without_RPBE": [3.5, 2.8, 2.5]}}, "from_the_gas": {"about": "Of an ideal gas that is trapped at every collision, and then either leaves or takes this step, on 15 sites a nm².", "collisions_per_site_and_s_at_10_Pa": [6200.0, 5600.0, 5200.0], "log10_chance_per_collision": {"rev-vdW-DF2": [-1.2, -1.6, -1.8], "r²SCAN+rVV10": [-1.1, -1.5, -1.7], "optB88-vdW": [-0.3, -0.7, -1.0], "RPBE": [-11.3, -10.0, -9.0], "range": [11.0, 9.3, 8.0], "range_without_RPBE": [0.9, 0.9, 0.8]}}}, "in_rev-vdW-DF2": {"apart": {"Ti(CH3)Cl3*": "no bond to the slab", "Ti(CH3)Cl2*": "Ti to 3 Si and 3 Ti; C to 1 Si; Cl to 2 Ti", "Cl*": "Cl to 1 Si and 1 Ti"}, "along_the_path": {"before": {"eV_against_the_top_on_the_structures_mesh": -0.08, "parting_Ti1–Cl7_Å": 2.2, "bonded": "no bond to the slab"}, "top": {"eV_against_the_top_on_the_structures_mesh": 0.0, "parting_Ti1–Cl7_Å": 2.25, "bonded": "Ti to 1 Si"}, "after": {"eV_against_the_top_on_the_structures_mesh": -0.33, "parting_Ti1–Cl7_Å": 2.37, "bonded": "Ti to 1 Si; Cl to 1 Ti; Cl to 1 Si"}}, "at_the_top": {"bonds_to_the_slab_Å": {"Ti1–Si(s)": [3.17]}, "own_bonds_Å": {"Ti1–C2": 2.06, "C2–H3": 1.1, "C2–H4": 1.1, "C2–H5": 1.1, "Ti1–Cl6": 2.23, "Ti1–Cl7": 2.25, "Ti1–Cl8": 2.2}, "bader_charge_e": -0.19, "bader_charges_e": {"Ti1": 1.85, "C2": -0.44, "H3": 0.04, "H4": 0.01, "H5": 0.02, "Cl6": -0.59, "Cl7": -0.59, "Cl8": -0.5}, "work_function_eV": {"clean": 4.95, "with_it": 5.28}, "largest_move_of_a_slab_atom_Å": 0.08, "wavenumbers_cm-1": "18i 18 30 34 40 51 103 110 136 139 155 193 343 395 414 513 514 537 1080 1334 1354 2888 2976 3026", "structure_Å": "Ti1 0.00 0.00 2.89; C2 -1.95 0.66 2.76; H3 -2.32 0.95 3.75; H4 -2.58 -0.13 2.33; H5 -1.95 1.54 2.08; Cl6 1.44 1.65 2.44; Cl7 0.26 -2.16 2.31; Cl8 0.14 -0.18 5.08; Si(s) -0.38 -0.09 -0.25"}}, "notes": ["Ti(CH3)Cl3* is taken as it lands from the gas, with no full bond from its Ti to the slab. A form with one may be much lower, and may be the one in which it lands on another face.", "In RPBE the reactant lies above the free molecule at this structure, so that method's rates here mean little."], "doubts": ["Some of these results are doubtful; see the notes after them."], "notes_on_the_results": {"doubts": ["Ti(CH3)Cl2* moves an atom of the slab by 1.48 Å, so it doesn't simply lie on the face as that was cut."]}, "run_times": ["a search for a fragment's poses with the learned potential PET-MAD (98 atoms): 825 s on 16 vCPUs (Intel Xeon).", "a search for a step's saddles with the learned potential PET-MAD, 2 runs (98 atoms): 769 to 3,350 s each on 16 vCPUs (AMD EPYC, Intel Xeon).", "rev-vdW-DF2 search for a saddle and its ends in our DFT code, with the learned potential PET-MAD choosing the steps, 2 runs (98 atoms): 1,234 to 1,694 s each on 16 vCPUs (AMD EPYC, Intel Xeon).", "rev-vdW-DF2 relaxation of a slab in our DFT code (90 atoms): 52 s on 16 vCPUs (Intel Xeon).", "rev-vdW-DF2 single point on a slab in our DFT code, with a search for lower electronic states, 3 runs (90 to 98 atoms): 22 to 418 s each on 16 vCPUs (AMD EPYC).", "r²SCAN+rVV10 single point on a slab in our DFT code, with a search for lower electronic states, 2 runs (90 to 98 atoms): 124 to 241 s each on 16 vCPUs (AMD EPYC).", "optB88-vdW single point on a slab in our DFT code, with a search for lower electronic states, 2 runs (90 to 98 atoms): 68 to 192 s each on 16 vCPUs (Intel Xeon).", "RPBE single point on a slab in our DFT code, with a search for lower electronic states, 2 runs (90 to 98 atoms): 38 to 39 s each on 16 vCPUs (AMD EPYC).", "searches for saddles and their ends with a learned potential, and not DFT (98 atoms): 35 s on one shared H100.", "rev-vdW-DF2 force constants of an adsorbate by finite differences in our DFT code, 2 runs (98 atoms): 389 to 443 s each on 16 vCPUs (AMD EPYC)."]}